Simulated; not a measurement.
{"formula": "Ti4C3N", "space_group": "R-3m", "property": "vacancy", "of": {"defect": "Ti vacancy", "site": ["Ti", "6c", 0, 0, 0.1241], "charge": 0}, "method": {"name": "r²SCAN supercell, relaxed in a fixed cell", "program": "dft", "known_error": "In 25 pure metals the vacancy's energy was 0.3 eV from the measured one on average and up to 1.1 eV off; no alloy or metallic compound was checked, and of magnetic compounds only two oxides, whose O vacancies were 0.3 and 0.9 eV too high."}, "notes": ["It is in a supercell of 96 atoms that repeats every 10.5 Å.", "In the compound the chemical potential of Ti is at most its element's, and wherever it is lower, the vacancy costs less by as much.", "An element's sites are numbered in the order in which the structure lists them."], "values": {"formation_energy_with_its_atom_put_in_its_element_eV": 6.27, "the_same_with_no_atom_moved_eV": 7.26, "may_be_far_lower_in_a_larger_supercell": true, "element_as": "ω-Ti (space group P6/mmm, lower in r²SCAN than its usual form)", "change_of_net_moment_muB": 0.0}, "structure": {"cell": {"a": 3.044, "c": 29.805}, "sites": [["Ti", "6c", 0, 0, 0.1241], ["Ti", "6c", 0, 0, 0.3746], ["C", "3a", 0, 0, 0], ["C", "6c", 0, 0, 0.2487], ["N", "3b", 0, 0, 0.5]], "relaxed_in": "r²SCAN", "starting_structure": "a calculated one from the Materials Project"}, "ground_state": {"method": "r²SCAN", "program": "dft", "energy_above_hull_meV_per_atom": 6, "magnetic_order": "none"}, "notes_on_the_results": {"notes": ["Of the sites that DFT relaxed, the cheapest is Ti1.", "Relaxing moves the nearest atoms: 3 C by 0.06 Å outwards; 3 N by 0.11 Å outwards.", "A learned potential (PET-OMat) gave DFT its first guesses. It also pushed the atoms around this vacancy to look for other minima, and the lowest that it reached in that way led DFT to a higher form. Two further starting structures for DFT had two opposite C inside the vacancy as a dimer, which published calculations find lowest in rock-salt carbides of Ti, Zr, Hf and V, though not of Nb or Ta (Smirnova et al., arXiv:2310.04841). Those gave no lower form. In our tests on two such carbides, the dimer fell by 1.6 and 1.9 eV against the symmetric vacancy between supercells of 64 and 216 atoms. So a lone vacancy may cost less than it does here, and dimers in unlike supercells can't be compared closely. Also relaxed: Ti1 from a pushed guess, 0.26 eV higher (its largest move is C's 1.97 Å and its shortest new contact is C–C at 1.41 Å); Ti2 from a starting structure with a dimer, 1.39 eV higher (its largest move is C's 2.31 Å and its shortest new contact is C–C at 1.49 Å); Ti2 from a starting structure with a dimer, 1.53 eV higher (its largest move is C's 2.31 Å and its shortest new contact is C–C at 1.49 Å); Ti2 from its first guess, 1.89 eV higher. That comparison is only on the relaxation's coarser k-points."]}, "run_times": {"this_property": ["The learned potential PET-OMat, relaxations of a supercell with a vacancy (95 atoms, 2 defect positions): 1.7 min on 16 vCPUs (Intel Xeon).", "r²SCAN relaxation in a fixed cell, 6 runs (3×3×3 k-mesh): from 1.7 min (96 atoms, 5 steps) to 2.5 min (95 atoms, 7 steps) on 16 vCPUs (AMD EPYC), summing to 13 min.", "r²SCAN single point, 12 runs (95 atoms): from 1.8 min (3×3×3 k-mesh) to 7.0 min (180 k-points) on 16 vCPUs (AMD EPYC), summing to 37 min.", "r²SCAN single point, 2 runs: 24 s (8 atoms, 2,160 k-points) and 86 s (95 atoms, 3×3×3 k-mesh) on 16 vCPUs (AMD EPYC).", "r²SCAN single point (8 atoms, 324 k-points): 9 s on 4 vCPUs (AMD EPYC 9R45).", "Together these used 14 vCPU-hours.", "Its runs, timed or not, include those on the perfect crystal, but not any shared ones behind its element's energy."]}}